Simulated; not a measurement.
{"property": "hyperfine couplings of a paramagnetic defect, as ESR and ENDOR would see them", "host": "monoclinic HfO₂", "formula": "HfO2", "defect": "La on a site of Hf next to an interstitial H", "symbol": "La_Hf–H_i", "charge": 1, "spin_S": "1/2", "method": "Every coupling is calculated by DFT, and not measured, in the plane-wave PAW program VASP 6.6.1 (a patched build), with the tensors as in Szász, Hornos, Marsman and Gali (Phys. Rev. B 88, 075202). Each is under its method's name: the screened hybrid HSE06; DD-PBE0, an unscreened hybrid with a share of 1/ε∞ = 0.22 of exact exchange (with ε∞ from r²SCAN in our DFT code); the meta-GGA r²SCAN; or the GGA PBEsol. With less exact exchange a trapped carrier tends to spread further. The cell has 144 sites, on r²SCAN's lattice from our DFT code, with the Γ point alone, a cutoff of 400 eV and the PAW files H, Hf_sv, La_GW and O. The starting structure and the spin came from an earlier search over sites, shapes and spins, in r²SCAN and HSE06 in our DFT code. HSE06 relaxed it at that spin, aiming at forces under 0.05 eV/Å. Each method was then made self-consistent at that one structure and spin, from HSE06's orbitals. The contact term includes VASP's perturbative term for the core's polarisation at O, which VASP finds with a GGA's potential in every method. It leaves out the frozen core's polarisation at Hf and La. No quadrupole coupling is given for La and Hf, as the field gradient there depends too much on the PAW file or on spin–orbit coupling. The calculation is scalar-relativistic, with no spin–orbit coupling, and so has no g shift and no orbital term. It has no vibrations either. Nuclear spins, moments and abundances are from EasySpin's table, after Stone (IAEA INDC(NDS)-0658 and 0650).", "lab_check": "For nuclei other than transition-metal guests' own, the method passed its check against 73 measured couplings of 45 centres: HSE06's median error in a coupling's size was 7%, with 65 within 30%. DD-PBE0's was 7%, r²SCAN's 10% and PBEsol's 19%. HSE06's median error in 16 measured quadrupole couplings' sizes was 8%, and 58 of 71 centres had the point group of their source's model. Signs weren't checked, and many of the measured values were read from abstracts or from others' tables. Another 8 measured centres have no finished calculation.", "known_error": "In tests in HSE06 on a few centres, the largest coupling of the atom with the most spin changed by up to 7% in a cell twice as large (5 centres, in SiC, AlN, Si₃N₄ and HfO₂), by up to 3% with a higher cutoff and finer grids (9 centres), and by under 1% when relaxed further (10). In the first two of those tests, weaker couplings changed by up to 11% and 6%. All of those were at the Γ point. For five more centres in smaller cells of InGaZnO₄, In₂O₃ and ZnO, three of them at a mean-value point, the higher cutoff and finer grids changed none by over 4%. In narrower gaps the spin reaches further, and the errors are larger: for Se⁺ in Si, in PBEsol, 512 sites on a mesh changed the nearest Si's coupling by about 20%, and a weaker one by over a factor of two. Each PAW file was tested on a few small radicals or free ions, against all-electron X2C in PySCF in the same functional, with the coupling's operator by our own code. Each isotope below has VASP's error in a for the worst test with s-like spin, and for the worst with pure p or d spin, whose a comes from polarisation alone, where there was such a test. Those errors are percentages of the all-electron HSE06 value, and a positive one lies on the side away from zero. With p or d spin, much of r²SCAN's and PBEsol's difference from HSE06 in a is this error in the core's treatment, so b and the atoms' spins compare the functionals more fairly. The field gradients weren't tested in that way. Quadrupole couplings of B, Zn, Ga, Ge and In may be somewhat off. Searching 61 defects again, with three times the random moves, found a lower state at 7 of their 183 stable charges (4%).", "definitions": "Couplings are for H = S·A·I, with the state's whole spin S, and include the sign of the isotope's magnetic moment. The isotropic part a is the contact term. The axial part b is half of the dipolar principal value of largest size, so an axial tensor has a + 2b along its axis and a − b across it. At g = 2, 28.0 MHz splits a line by 1 mT. Vzz is the electric field gradient's principal value of largest size, and η is |Vxx − Vyy|/|Vzz|. In the methods other than HSE06, b and Vzz are from the principal values whose axes lie nearest to HSE06's. An atom's spin is the net spin, in electrons, of all the space that is nearer to it than to any other atom, so a vacancy's is shared among its neighbours. The parts by angular momentum are those within its PAW sphere, which misses much of a diffuse orbital and can take in some of a neighbour's. Places are in Å from the defect's middle. They and the axes are in the Cartesian frame of the primitive cell below. A small v is a vacancy.", "structure_in_HSE06": {"in_words": "One La lies on a 7-fold site of Hf, with 7 O at 2.28 to 2.45 Å and 1 H at 2.85 Å. One H lies between the sites, with 1 O at 0.98 Å. Those two atoms are 2.85 Å apart.", "atoms_as_element_x_y_z_spin": ["La -0.34 -1.38 0.04 0.02", "H 0.34 1.38 -0.04 0.00", "O 0.72 0.63 -0.54 0.00", "O 1.30 2.90 0.36 0.00", "O -1.07 2.52 -1.34 0.00", "O -1.23 -2.83 -1.48 0.00", "Hf 2.65 1.48 -0.36 0.00", "O 1.80 -2.26 0.44 0.48", "O -1.63 -2.88 1.33 0.00", "O 0.38 -0.53 2.13 0.01", "O -2.05 -0.04 1.13 0.01", "O -1.56 -0.11 -1.65 0.01", "O -1.47 2.43 1.26 0.00", "Hf -0.01 1.03 -2.61 0.00", "O 1.78 2.05 -2.27 0.00", "Hf -0.44 4.01 0.09 0.00", "O 3.65 -2.68 1.32 0.45"]}, "spin_on_all_atoms_by_element": {"HSE06": {"H": 0.0, "Hf": -0.03, "La": 0.02, "O": 1.0}, "DD-PBE0": {"H": 0.0, "Hf": -0.03, "La": 0.03, "O": 1.0}, "r²SCAN": {"H": 0.0, "Hf": -0.03, "La": 0.03, "O": 1.0}, "PBEsol": {"H": 0.0, "Hf": -0.01, "La": 0.03, "O": 0.99}}, "isotopes": {"¹³⁹La": {"I": "7/2", "γ/2π_MHz/T": 6.061, "Q_barn": 0.2, "natural_abundance_percent": 99.91, "tests_on_radicals": {"with pure d spin": "none", "with s-like spin": {"all_electron_a_in_HSE06_MHz": 2920, "VASP's_error_percent": {"HSE06": -8, "r²SCAN": -11, "PBEsol": -17}}, "VASP's_error_in_b_in_HSE06_percent": -2}}, "¹H": {"I": "1/2", "γ/2π_MHz/T": 42.577, "natural_abundance_percent": 99.9885, "tests_on_radicals": {"with s-like spin": {"all_electron_a_in_HSE06_MHz": 1440, "VASP's_error_percent": {"HSE06": 0, "r²SCAN": 1, "PBEsol": 0}}}}, "¹⁷O": {"I": "5/2", "γ/2π_MHz/T": -5.774, "Q_barn": -0.0256, "natural_abundance_percent": 0.038, "tests_on_radicals": {"with s-like spin": {"all_electron_a_in_HSE06_MHz": -275, "VASP's_error_percent": {"HSE06": 3, "r²SCAN": 15, "PBEsol": 6}}, "with pure p spin": {"all_electron_a_in_HSE06_MHz": -58.8, "VASP's_error_percent": {"HSE06": 5, "r²SCAN": 69, "PBEsol": 19}}, "VASP's_error_in_b_in_HSE06_percent": 2}}, "¹⁷⁷Hf": {"I": "7/2", "γ/2π_MHz/T": 1.728, "Q_barn": 3.37, "natural_abundance_percent": 18.6, "tests_on_radicals": {"with pure d spin": "none", "with s-like spin": {"all_electron_a_in_HSE06_MHz": 511, "VASP's_error_percent": {"HSE06": 10, "r²SCAN": 10, "PBEsol": 12}}, "VASP's_error_in_b_in_HSE06_percent": -7}}}, "about_the_shells": "No symmetry was imposed on the runs. The approximate point group has those of the crystal's operations that keep the nearby atoms within 0.07 Å (0.2 Å in a flexible network, if its bonds match), and the main spins and their couplings within 15%, in HSE06 or on a mesh if one was run. Spins and tensors are averaged over it, since the supercell and its k-point often have less symmetry than the defect. Where they split like nuclei by more than that, the group found is too low. A shell is the nuclei of one element that lie about as far from the defect's middle and whose principal values match within about 5% of the largest, by symmetry or by chance. Its values are their mean, and its place, neighbours and axis are those of one of them. Only the defect's own atoms, those with the most spin and the most strongly coupled are given, and none that lies nearly as close to the defect's image in the next cell. The values are for one frozen structure, whose spin can be gathered on fewer atoms than ESR finds. A real centre that hops or tunnels between like distortions shows their average, and one on another of the host's sites may differ.", "approximate_point_group": "C1", "shells": [{"nucleus": "¹³⁹La", "count": 1, "role": "the defect's own", "place_Å": "-0.34 -1.38 0.04", "from_the_nearest_atom_with_the_most_spin_Å": 2.34, "neighbours": "7 O at 2.28 to 2.45 Å and 1 H at 2.85 Å", "spin_on_each_atom": {"HSE06": 0.024, "DD-PBE0": 0.025, "r²SCAN": 0.026, "PBEsol": 0.029}, "spin_in_its_sphere_in_HSE06": {"s": 0.003, "p": 0.016, "d": 0.004, "f": 0.003}, "isotropic_a_MHz": {"HSE06": 125, "DD-PBE0": 124, "r²SCAN": 137, "PBEsol": 92.8}, "axial_b_MHz": {"HSE06": 40.2, "DD-PBE0": 40.7, "r²SCAN": 44.0, "PBEsol": 47.0}, "principal_values_in_HSE06_MHz": [206, 85.4, 84.7], "axis_of_b_in_HSE06": "0.88 -0.44 0.17"}, {"nucleus": "¹H", "count": 1, "role": "the defect's own", "place_Å": "0.34 1.38 -0.04", "from_the_nearest_atom_with_the_most_spin_Å": 3.95, "neighbours": "1 O at 0.98 Å, 1 Hf at 2.33 Å and 1 La at 2.85 Å", "spin_on_each_atom": {"HSE06": 0.0, "DD-PBE0": 0.0, "r²SCAN": 0.0, "PBEsol": 0.0}, "isotropic_a_MHz": {"HSE06": -0.02, "DD-PBE0": -0.02, "r²SCAN": -0.05, "PBEsol": -0.04}, "axial_b_MHz": {"HSE06": 0.87, "DD-PBE0": 0.86, "r²SCAN": 0.82, "PBEsol": 0.76}, "principal_values_in_HSE06_MHz": [1.71, -0.98, -0.81], "axis_of_b_in_HSE06": "-0.34 0.92 -0.18"}, {"nucleus": "¹⁷O", "count": 1, "place_Å": "3.65 -2.68 1.32", "from_the_nearest_atom_with_the_most_spin_Å": 2.09, "neighbours": "1 O at 2.09 Å and 4 Hf at 2.20 to 2.47 Å", "spin_on_each_atom": {"HSE06": 0.454, "DD-PBE0": 0.451, "r²SCAN": 0.427, "PBEsol": 0.392}, "spin_in_its_sphere_in_HSE06": {"s": 0.012, "p": 0.389}, "isotropic_a_MHz": {"HSE06": -75.7, "DD-PBE0": -72.4, "r²SCAN": -93.6, "PBEsol": -52.8}, "core's_part_of_a_in_HSE06_MHz": 63.4, "axial_b_MHz": {"HSE06": -74.0, "DD-PBE0": -73.4, "r²SCAN": -69.6, "PBEsol": -61.6}, "principal_values_in_HSE06_MHz": [-224, -2.14, -1.16], "axis_of_b_in_HSE06": "0.89 -0.06 0.46", "quadrupole_coupling_eQVzz/h_MHz": {"HSE06": -7.18, "DD-PBE0": -7.11, "r²SCAN": -6.51, "PBEsol": -5.64}, "η_in_HSE06": 0.05}, {"nucleus": "¹⁷O", "count": 1, "role": "the one with the most spin in HSE06", "place_Å": "1.80 -2.26 0.44", "neighbours": "2 Hf at 2.05 to 2.10 Å, 1 O at 2.09 Å and 1 La at 2.34 Å", "spin_on_each_atom": {"HSE06": 0.483, "DD-PBE0": 0.479, "r²SCAN": 0.456, "PBEsol": 0.413}, "spin_in_its_sphere_in_HSE06": {"s": 0.01, "p": 0.422}, "isotropic_a_MHz": {"HSE06": -58.5, "DD-PBE0": -55.1, "r²SCAN": -78.7, "PBEsol": -37.1}, "core's_part_of_a_in_HSE06_MHz": 68.9, "axial_b_MHz": {"HSE06": -80.2, "DD-PBE0": -79.5, "r²SCAN": -76.1, "PBEsol": -66.5}, "principal_values_in_HSE06_MHz": [-219, 22.5, 21.0], "axis_of_b_in_HSE06": "0.91 -0.18 0.38", "quadrupole_coupling_eQVzz/h_MHz": {"HSE06": -8.05, "DD-PBE0": -7.94, "r²SCAN": -7.26, "PBEsol": -6.22}, "η_in_HSE06": 0.32}, {"nucleus": "¹⁷⁷Hf", "count": 1, "place_Å": "2.07 -1.58 2.41", "from_the_nearest_atom_with_the_most_spin_Å": 2.1, "neighbours": "7 O at 2.00 to 2.32 Å", "spin_on_each_atom": {"HSE06": -0.013, "DD-PBE0": -0.013, "r²SCAN": -0.012, "PBEsol": -0.009}, "spin_in_its_sphere_in_HSE06": {"s": -0.001, "d": -0.013}, "isotropic_a_MHz": {"HSE06": -24.0, "DD-PBE0": -23.0, "r²SCAN": -19.9, "PBEsol": -15.2}, "axial_b_MHz": {"HSE06": -1.14, "DD-PBE0": -1.13, "r²SCAN": -1.11, "PBEsol": -1.06}, "principal_values_in_HSE06_MHz": [-26.3, -24.0, -21.7]}, {"nucleus": "¹⁷⁷Hf", "count": 1, "place_Å": "2.52 -3.94 -0.48", "from_the_nearest_atom_with_the_most_spin_Å": 2.05, "neighbours": "7 O at 2.02 to 2.47 Å", "spin_on_each_atom": {"HSE06": -0.014, "DD-PBE0": -0.013, "r²SCAN": -0.012, "PBEsol": -0.009}, "spin_in_its_sphere_in_HSE06": {"s": -0.001, "p": -0.001, "d": -0.013}, "isotropic_a_MHz": {"HSE06": -22.5, "DD-PBE0": -21.6, "r²SCAN": -18.9, "PBEsol": -14.6}, "axial_b_MHz": {"HSE06": -0.98, "DD-PBE0": -0.95, "r²SCAN": -0.84, "PBEsol": -0.69}, "principal_values_in_HSE06_MHz": [-24.5, -22.0, -21.1], "axis_of_b_in_HSE06": "0.29 0.53 0.80"}, {"nucleus": "¹⁷⁷Hf", "count": 1, "place_Å": "4.27 -4.26 2.72", "from_the_nearest_atom_with_the_most_spin_Å": 3.91, "neighbours": "7 O at 2.02 to 2.28 Å", "spin_on_each_atom": {"HSE06": 0.005, "DD-PBE0": 0.005, "r²SCAN": 0.004, "PBEsol": 0.006}, "spin_in_its_sphere_in_HSE06": {"p": 0.002, "d": 0.002}, "isotropic_a_MHz": {"HSE06": 4.54, "DD-PBE0": 4.5, "r²SCAN": 2.08, "PBEsol": 1.27}, "axial_b_MHz": {"HSE06": 3.3, "DD-PBE0": 3.35, "r²SCAN": 3.33, "PBEsol": 3.55}, "principal_values_in_HSE06_MHz": [11.1, 1.29, 1.18], "axis_of_b_in_HSE06": "0.09 -0.66 0.74"}, {"nucleus": "¹⁷⁷Hf", "count": 1, "place_Å": "4.68 -1.18 0.07", "from_the_nearest_atom_with_the_most_spin_Å": 3.1, "neighbours": "7 O at 2.03 to 2.23 Å", "spin_on_each_atom": {"HSE06": -0.004, "DD-PBE0": -0.004, "r²SCAN": -0.004, "PBEsol": -0.003}, "spin_in_its_sphere_in_HSE06": {"d": -0.004}, "isotropic_a_MHz": {"HSE06": -7.59, "DD-PBE0": -7.41, "r²SCAN": -7.9, "PBEsol": -6.97}, "axial_b_MHz": {"HSE06": -0.34, "DD-PBE0": -0.33, "r²SCAN": -0.36, "PBEsol": -0.26}, "principal_values_in_HSE06_MHz": [-8.27, -7.32, -7.17], "axis_of_b_in_HSE06": "0.54 0.68 -0.49"}], "agreement_between_methods": {"about": "Each is against HSE06. The overlap is 1 − Σ|s − s′|/Σ(|s| + |s′|) over all atoms, and is 1 where their spins are the same. The counts and the mean are over the shells above that have a principal value of 5 MHz or more in HSE06, and the mean is of the changes' sizes, in the principal value whose axis lies nearest to that of HSE06's largest. DD-PBE0 has nearly HSE06's share of exact exchange in this host, so their agreement is little test.", "DD-PBE0": {"overlap_of_the_atoms'_spins": 0.99, "shells_with_the_same_sign_of_a": "7 of 7", "same_strongest_shell": true, "mean_change_in_the_largest_principal_value_percent": 2}, "r²SCAN": {"overlap_of_the_atoms'_spins": 0.95, "shells_with_the_same_sign_of_a": "7 of 7", "same_strongest_shell": true, "mean_change_in_the_largest_principal_value_percent": 11}, "PBEsol": {"overlap_of_the_atoms'_spins": 0.87, "shells_with_the_same_sign_of_a": "7 of 7", "same_strongest_shell": false, "mean_change_in_the_largest_principal_value_percent": 22}}, "host_crystal": {"space_group": "P2_1/c", "primitive_cell_Å": ["5.1136 0.0000 -0.0068", "0.0000 5.1816 0.0000", "-0.8647 0.0000 5.2237"], "supercell_matrix": [[-1, 2, -1], [1, 2, 1], [2, -1, -1]], "nearest_image_Å": 12.4}, "run_times": ["a rough start in PBEsol or PBEsol+U, an HSE06 relaxation, and the couplings in HSE06 and then in the three other methods, in VASP (145 atoms): 15,300 s on 16 vCPUs (AMD EPYC)."]}